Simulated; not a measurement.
{"formula": "SnGeTe3", "space_group": "P-31m", "property": "lattice thermal conductivity", "of": {"temperature_K": 600}, "method": {"name": "the phonons' Boltzmann equation with three-phonon, four-phonon and isotope scattering but none by electrons, and wave-like tunnelling between branches, on forces from r²SCAN+rVV10", "program": "The DFT code, phono3py 4.13 and FourPhonon 1.3, with our own scripts for the force constants", "known_error": "In our test on six metals, against the lattice's part in published calculations that have the electrons' scattering, three came within 15% and three were about 2 to 4 times too high, and four carbides and nitrides that we checked for their high values were 4 to 9 times too high."}, "notes": ["The crystal is taken as perfectly ordered, and any mixing of its elements on one kind of site, as in a solid solution, would usually lower the conductivity, and greatly if their masses differ widely.", "The conductivity is a mean over directions, for the perfect lattice as it is at 0 K, whether or not that survives to this temperature.", "The force constants were fitted to the forces in 96 randomly displaced supercells, without the long-range forces of Born charges, which need a gap.", "Across weak bonds the value is the least sure: in three layered crystals, other random supercells moved it by 11 to 24%, and the ratio of the best direction to the worst by up to 37%.", "The strongest bonds set the cubic forces' share, which says little of a loosely held atom.", "The carriers' medians are weighted by the heat that each mode carries, and that of the free path needn't be the product of the other two. These medians follow whichever modes still carry the heat, so more scattering can raise them.", "The carriers' speed along a direction is only its part that way, and the figures that name no direction are of the mean.", "Branches are counted from the lowest at each wavevector.", "The phonons' mesh has 729 wavevectors, and a listed mode's share of the heat is that of all its equivalent wavevectors together. The modes nearest Γ also stand for the longer waves that the mesh misses, so their shares, and those of the lowest frequencies, depend on the mesh.", "Tunnelling between branches is in the conductivity, and is left out of the shares of the heat and of the medians.", "The heat capacity and the diffusivity too are the vibrations' alone.", "The supercells' electrons are smeared by 0.2 eV, which weakens any anomaly that comes from the Fermi surface.", "Wavevectors q are in the reciprocal axes of the conventional cell.", "The values leave out spin–orbit coupling."], "caution": "Some of these results are doubtful; see the notes after them.", "structure": {"cell": {"a": 7.153, "c": 7.173}, "sites": [["Sn", "2c", "1/3", "2/3", 0], ["Ge", "2e", 0, 0, 0.1691], ["Te", "6k", 0.3438, 0, 0.2791]], "relaxed_in": "r²SCAN+rVV10", "starting_structure": "a calculated one from the Alexandria database"}, "values": {"conductivity_W_per_m_K": 0.93, "conductivity_by_axis_W_per_m_K": {"a": 1.1, "b": 1.1, "c": 0.49}, "isotopically_pure_conductivity_W_per_m_K": 0.94, "conductivity_in_100_nm_grains_W_per_m_K": 0.79, "conductivity_by_axis_within_one_100_nm_grain_W_per_m_K": {"a": 0.98, "b": 0.98, "c": 0.4}, "frequency_below_which_heat_is_carried_in_100_nm_grains_cm-1": {"50%": 32, "90%": 67}, "percent_of_heat_by_the_lowest_three_branches_in_100_nm_grains": 62, "lattice_thermal_diffusivity_mm2_per_s": 0.72, "isochoric_heat_capacity_MJ_per_m3_K": 1.29, "heat_carriers": {"median_free_path_nm": 14, "median_speed_km_per_s": 1.5, "median_lifetime_ps": 7.9, "percent_of_heat_capacity_that_carries_half_the_heat": 1.7}, "heat_carriers_along_the_best_direction": {"median_speed_km_per_s": 1.1, "median_lifetime_ps": 7.3, "percent_of_heat_capacity_that_carries_half_the_heat": 1.1}, "heat_carriers_along_the_worst_direction": {"median_speed_km_per_s": 0.83, "median_lifetime_ps": 13, "percent_of_heat_capacity_that_carries_half_the_heat": 0.5}, "frequency_below_which_heat_is_carried_cm-1": {"50%": 28, "90%": 61}, "percent_of_heat_by_frequency_cm-1": {"0 to 10": 2, "10 to 20": 25, "20 to 30": 25, "30 to 40": 19, "40 to 50": 11, "50 to 60": 8, "60 to 70": 3, "70 to 80": 2, "80 to 90": 2, "over 90": 4}, "percent_of_heat_by_branch": {"1": 23, "2": 22, "3": 22, "4": 13, "5": 2, "6": 4, "7 to 30": 14}, "modes_that_carry_the_most_heat": [{"branch": 3, "at": "q = (1/9, 0, 0)", "equivalent_wavevectors": 6, "frequency_cm-1": 19, "speed_km_per_s": 3.1, "lifetime_ps": 22, "percent_of_heat": 5.4}, {"branch": 3, "at": "q = (1/9, 0, 1/9)", "equivalent_wavevectors": 12, "frequency_cm-1": 21, "speed_km_per_s": 2.8, "lifetime_ps": 16, "percent_of_heat": 5.3}, {"branch": 1, "at": "q = (1/9, 0, 1/9)", "equivalent_wavevectors": 12, "frequency_cm-1": 12, "speed_km_per_s": 1.6, "lifetime_ps": 28, "percent_of_heat": 3.1}, {"branch": 2, "at": "q = (1/9, 0, 1/9)", "equivalent_wavevectors": 12, "frequency_cm-1": 12, "speed_km_per_s": 1.6, "lifetime_ps": 30, "percent_of_heat": 3.0}, {"branch": 2, "at": "q = (1/9, 0, 0)", "equivalent_wavevectors": 6, "frequency_cm-1": 11, "speed_km_per_s": 1.8, "lifetime_ps": 25, "percent_of_heat": 2.1}, {"branch": 3, "at": "q = (0, 0, 1/9)", "equivalent_wavevectors": 2, "frequency_cm-1": 13, "speed_km_per_s": 2.3, "lifetime_ps": 48, "percent_of_heat": 2.0}, {"branch": 1, "at": "q = (1/9, 0, 0)", "equivalent_wavevectors": 6, "frequency_cm-1": 7, "speed_km_per_s": 1.2, "lifetime_ps": 41, "percent_of_heat": 1.6}, {"branch": 1, "at": "q = (1/9, 0, 2/9)", "equivalent_wavevectors": 12, "frequency_cm-1": 15, "speed_km_per_s": 1.5, "lifetime_ps": 20, "percent_of_heat": 1.5}], "heat_capacity_weighted_anharmonic_linewidth_percent_of_frequency": 4.7, "that_linewidth_without_four_phonon_scattering_percent": 2.5, "cubic_forces_at_classical_thermal_displacements_percent_of_harmonic": 29, "four_phonon_percent_of_heat_carrying_phonons_scattering": 12, "tunnelling_percent_of_conductivity": 14}, "ground_state": {"method": "r²SCAN+rVV10", "program": "dft", "energy_above_hull_meV_per_atom": 0, "magnetic_order": "none"}, "notes_on_the_results": {"notes": ["Its phonons live so long that scattering by electrons, which is left out, may well dominate. So the conductivity may be several times too high, and fall too fast with temperature.", "In r²SCAN+rVV10 the crystal has no gap, or one of under 0.1 eV. Heat that electrons carry, which is most of a good metal's, is left out, and so is their scattering of phonons. In our test, InAs, InSb and black phosphorus, whose calculated gaps are under 0.1 eV, came within 13% of their measured conductivities. Cu, TiC and θ-TaN came within 15% of the lattice's part in published calculations that have that scattering, but W was 4 times as high. Al was about 2 to 3.5 times as high as published even without it. TiN, HfN, TaC and NbC, which were checked for their high values, were 4 to 9 times as high as published lattice parts.", "The conductivity would be 14% higher without four-phonon scattering, and 1% lower in the relaxation-time approximation.", "Our own correction for the longest sound waves, which phono3py's mesh samples poorly, gives 9% of the conductivity.", "The grains' walls are taken to scatter every phonon. The conductivity in grains includes 0.13 W/(m K) of tunnelling, which was calculated again with the walls' scattering added to the modes' widths. The values by axis within one grain include tunnelling.", "Tunnelling isn't calculated again for the mean values without four-phonon scattering and with one isotope of each element, but is held at 0.13 W/(m K).", "By the fitted force constants, the lowest optical mode at Γ is 31 cm⁻¹, with 63% of its kinetic energy on Te and 37% on Sn; and the lowest mode of the waves that double the cell, at A, is 21 cm⁻¹, moving the atoms mostly perpendicular to c, with 63% of its kinetic energy on Te, 25% on Sn and 12% on Ge. Under 40 cm⁻¹ the fit can be off by tens of cm⁻¹, and can hide a weak instability. A mode can be low because its atoms are heavy, so these shares needn't show which atom is held most loosely.", "At 600 K its phonons are strongly damped. Heat then also shifts their frequencies, which is left out, and can change the value by a third or more.", "A separate calculation of its harmonic spectrum, by frozen waves, found no imaginary mode at its own wavevectors.", "The remaining notes are on the crystal's structure and ground state.", "Learned potentials relaxed some other structures of this formula and put them higher, and DFT didn't calculate them, so one may still be lower."]}, "run_times": {"this_property": ["Drawing of randomly displaced supercells: 1 s on 4 vCPUs (AMD EPYC).", "r²SCAN+rVV10 single point, 51 runs: from 45 s (30 atoms, 24 k-points) to 7.2 min (50 atoms, 12 k-points) on 4 vCPUs, summing to 99 min.", "r²SCAN+rVV10 single point, 44 runs: from 15 s (30 atoms, 16 k-points) to 1.7 min (50 atoms, 36 k-points) on 16 vCPUs, summing to 24 min.", "r²SCAN+rVV10 single point, 5 runs: from 3 s (30 atoms, 32 k-points) to 4 s (50 atoms, 16 k-points) on one H100 GPU, summing to 17 s.", "phono3py and FourPhonon, phonon Boltzmann transport with three-phonon scattering and randomly sampled four-phonon processes, after a fit of force constants to given forces (10 atoms, 729 three-phonon q-points): 2.6 min on 16 vCPUs (AMD EPYC).", "Together these used 14 vCPU-hours and 17 s of an H100."]}}